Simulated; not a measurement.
{"formula": "MoPd12Ga3", "space_group": "P4/mmm", "property": "magnetic ordering temperature, exchange couplings and magnons", "method": {"name": "r²SCAN linear response, with a classical Monte Carlo", "program": "The DFT code and UppASD 6.0.2"}, "notes": ["The spins are turned slightly, with all the electrons free to relax, and the energy is mapped on E = −Σ J e·e over pairs of unit vectors, so a positive J favours parallel spins.", "The Curie–Weiss temperature is much rougher than an ordering temperature, and can have the wrong sign where couplings compete.", "A coupling's neighbours are the number of such pairs that an atom of its first site has, on average."], "caution": "Some of these results are doubtful; see the notes after them.", "structure": {"cell": {"a": 3.885, "c": 15.605}, "sites": [["Mo", "1a", 0, 0, 0], ["Pd", "1c", 0.5, 0.5, 0], ["Pd", "1d", 0.5, 0.5, 0.5], ["Pd", "2h", 0.5, 0.5, 0.2481], ["Pd", "4i", 0, 0.5, 0.1223], ["Pd", "4i", 0, 0.5, 0.3751], ["Ga", "1b", 0, 0, 0.5], ["Ga", "2g", 0, 0, 0.2586]], "relaxed_in": "r²SCAN", "starting_structure": "a calculated one from the Alexandria database"}, "values": {"curie_temperature_K": 54, "mean_field_temperature_K": 98, "curie_weiss_temperature_K": 98, "model_keeps_the_order": true, "magnon_bandwidth_meV": 219, "mean_spins_with_what_they_induce_μB": {"Mo": 0.55}, "chief_couplings": [{"pair": "Mo–Mo", "distance_Å": 3.89, "neighbours": 4, "J_meV": 0.95}, {"pair": "Mo–Mo", "distance_Å": 5.49, "neighbours": 4, "J_meV": 6.5}, {"pair": "Mo–Mo", "distance_Å": 7.77, "neighbours": 4, "J_meV": -0.54}, {"pair": "Mo–Mo", "distance_Å": 8.69, "neighbours": 8, "J_meV": -0.14}, {"pair": "Mo–Mo", "distance_Å": 10.99, "neighbours": 4, "J_meV": -1.32}, {"pair": "Mo–Mo", "distance_Å": 12.29, "neighbours": 8, "J_meV": 0.44}, {"pair": "Mo–Mo", "distance_Å": 16.48, "neighbours": 4, "J_meV": -0.34}]}, "ground_state": {"method": "r²SCAN", "program": "dft", "energy_above_hull_meV_per_atom": 38, "magnetic_order": "ferromagnetic", "kind_of_order_is_decided_in_this_method": false}, "notes_on_the_results": {"notes": ["In this calculation it is a metal.", "All of one atom's couplings add up to: Mo +25.2 meV. The model fades them out between 12 and 24 Å, and each sum is of the faded ones, though the chief couplings are given whole.", "In the model this order is stable against every small turn, so no spiral, canting or other order lies lower.", "In one direction its order has next to no stiffness, since its layers or chains are hardly coupled or since couplings cancel, and a lone layer or chain of such spins never quite orders. So the Monte Carlo's figure is only an estimate: the temperature at which the order spreads across the finite sample that was simulated, or across one of its layers. Whether and where the real crystal orders would depend on its anisotropy and on quantum fluctuations, which are left out.", "The magnons are from linear spin-wave theory without anisotropy, and the stiffness D of ħω = Dq² is 223 meV Å², the geometric mean of three principal values that run from 36 to 550. That is an exchange stiffness A of 0.21 pJ/m. But the long waves depend too much on distant couplings for that to be given as a value. The higher magnons would be broadened by the electrons' spin flips. The model holds these small moments at a fixed size, so its magnons may be far off.", "The response is on a k-mesh of 400 points, with a smearing of 0.1 eV.", "Moments this small change their size as they turn, which the model leaves out, so the temperatures may be wrong by a factor of two or more.", "A metal's distant couplings converge slowly. In our test on 142 metals of up to 16 atoms, by the force theorem, a k-mesh 1.5 times as fine, with the couplings faded out by 36 Å, changed the mean-field temperature by a median 1%. It changed those stiffnesses and magnon speeds that we would give as values by a median 3%, and one in ten by over 14%, and it reversed the order's stability against small turns in 9 of the metals.", "The remaining notes are on the crystal's structure and ground state.", "The magnetic order is undecided, since the lowest states are too close to rank with confidence. DFT often gives a metal weak moments that the real one lacks, so this one's may not be real."]}, "run_times": {"this_property": ["r²SCAN single point (16 atoms, 64 k-points, spin-polarised, light settings): 24 s on 4 vCPUs (Intel Xeon).", "r²SCAN single point with exchange couplings (16 atoms, 400 k-points, spin-polarised): 6.9 min on 8 vCPUs (Intel Xeon).", "UppASD, classical Heisenberg Monte Carlo temperature scan with the model's ground state and spin waves (1 spin and 129 couplings per cell, supercells of some thousands of spins): 2.5 min on 2 vCPUs (Intel Xeon).", "Together these used 62 vCPU-minutes."]}}